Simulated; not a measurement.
{"fragment": "AlCpCl", "formula": "AlC5H5Cl", "abbreviations": {"Cp": "cyclopentadienyl, C5H5"}, "face": "RhAl(110)", "about": "Part of a network of reactions for the thermal atomic layer deposition of RhAl on itself. The slab was cut from the crystal at rev-vdW-DF2's lattice (a = 2.990 Å), and is 6.4 Å thick, with its lowest 50% of atoms held and Al and Rh outermost. In rev-vdW-DF2 it had the lowest surface energy of 8 endings of 5 low-index faces that aren't polar, each in its smallest cell, at chemical potentials midway between those of the film's equilibria with its two neighbouring solids. In rev-vdW-DF2's tests of this slab with Cl, CO and an adatom, a finer k-mesh than the energies' moved an energy of adsorption by up to 0.04 eV (2.3%), a wider cell (where the site was the same) by 0.009 eV (0.5%), and more held layers by 0.06 eV (3.7%), where the percentages are of those energies' mean size.", "method": "Plane-wave PAW DFT. rev-vdW-DF2 made the structures and vibrations, from starts that learned potentials proposed, and r²SCAN+rVV10, optB88-vdW and RPBE are single points on those structures. optB88-vdW is close kin to rev-vdW-DF2, so their agreement shows little, and RPBE has no dispersion, so it binds large fragments too weakly. A star marks what is adsorbed. Each fragment is alone in its cell on a clean face, where a film that grows is crowded and rough. Energies are electronic, with no zero-point energy unless they say so. The slab is Al32Rh32, with its lowest 32 atoms held, in a cell of 1.01 nm² by 25 Å, with a dipole correction. Its k-mesh is 2×2 shifted for structures and 3×3 for energies, which are extrapolated from a Gaussian smearing of 0.2 eV. Each energy had a search for lower electronic states. rev-vdW-DF2's also tested for a magnet, and the other methods have spin only where it found one. Free molecules and solids were relaxed in rev-vdW-DF2 too, in cells and meshes of their own, and each method has one cutoff for them and the slab. Atoms count as bonded within 1.22 times the sum of their covalent radii plus 0.1 Å, and hollows of different stacking aren't told apart. Wavenumbers are with the slab held still, so by the reduced mass the stretch of a bond to one of its atoms is too low, by up to about half where that atom is much the lighter.", "search": "The learned potential PET-MAD relaxed 112 starts, which were made by docking it at random sites. It then tried 96 changes to the lowest. Another learned potential relaxed 144 more starts. DFT relaxed 5 of the proposed structures.", "known_errors": ["Against 9 binding energies of H, O and small molecules on Ru, Rh and Ir, derived from measurements, the mean absolute error was 0.33 eV (29% of the mean size) in rev-vdW-DF2, 0.49 (43%) in r²SCAN+rVV10, 0.33 (29%) in optB88-vdW and 0.29 (25%) in RPBE. In rev-vdW-DF2, all of them were too strong. RPBE's error is mostly that of NH₃ and two alkanes, which it binds too weakly or not at all. In rev-vdW-DF2, 7 differences between them of over 0.2 eV (0.61 on average) were 25% off, and 100% had the right sign. So rev-vdW-DF2 missed our pass mark (0.2 eV and 25%, with differences under 50% off and 85% right in sign). Trends between faces are barely tested. No measured case had a halogen, a precursor or a large ligand, or was on Mo or a compound.", "In all 26 whole reactions that were checked against tabulated enthalpies (of metal halides, carbonyls and RuO₄), all four methods put the way from the gaseous precursor to the film too far uphill, by a mean 1.6 to 1.9 eV a molecule (47% to 57% of the mean size). Their spread doesn't show this error, and how it's shared among the steps is unknown.", "A random 75 early fragments were searched again, about three times as hard and from another seed. In rev-vdW-DF2 that found a state over 0.1 eV lower (3% of a mean formation energy) in 6 of them, by at most 0.8 eV. The larger ones among them had had about 50 to 65 starts on PET-MAD, where later ones have 112."], "first_starts_that_became_something_else_on_PET-MAD": {"Al(Cp)* + Cl*": 39, "AlCl* + (Cp)*": 1}, "formation_energy_eV": {"reaction": "Al(solid) + 5 CH4(g) + HCl(g) → AlCpCl* + 8 H2(g)", "rev-vdW-DF2": 2.17, "r²SCAN+rVV10": 2.54, "optB88-vdW": 2.18, "RPBE": 4.29, "range": "2.12 eV, 76% of their mean size (0.37 eV without RPBE)", "signs": "agree"}, "in_rev-vdW-DF2": {"bonded": "Al to 2 Al and 2 Rh; C to 1 Rh (×4); C to 1 Al", "bonds_to_the_slab_Å": {"Al1–Rh(s)": [2.5, 2.5], "Al1–Al(s)": [2.58, 3.09], "C2–Rh(s)": [2.26], "C4–Rh(s)": [2.26], "C6–Rh(s)": [2.27], "C8–Al(s)": [2.32], "C10–Rh(s)": [2.27]}, "own_bonds_Å": {"C2–C4": 1.48, "C4–C6": 1.43, "Al1–C8": 2.22, "C6–C8": 1.51, "C2–C10": 1.43, "C8–C10": 1.51, "Al1–Cl12": 2.14}, "bader_charge_e": 0.19, "bader_charges_e": {"Al1": 1.94, "C2": -0.14, "C4": -0.14, "C6": -0.12, "C8": -0.68, "C10": -0.12, "Cl12": -0.82}, "work_function_eV": {"clean": 5.05, "with_it": 4.77}, "d_band_centre_of_the_bonded_atoms_when_clean_eV": -1.61, "largest_move_of_a_slab_atom_Å": 0.15, "wavenumbers_cm-1": "48 73 131 144 147 190 213 219 253 320 341 510 550 564 750 753 800 803 854 905 912 948 954 977 1032 1039 1151 1222 1291 1319 1360 2870 3074 3079 3087 3094", "poses_and_their_eV_above_it_on_the_structures_mesh": [["Al to 2 Al and 2 Rh; C to 1 Rh (×4); C to 1 Al", 0.0], ["Al to 2 Al and 2 Rh; C to 1 Rh", 0.34]], "structure_Å": "Al1 0.00 0.00 1.81; C2 3.21 -3.18 2.03; H3 3.56 -4.13 2.44; C4 4.07 -1.97 2.03; H5 5.08 -1.99 2.44; C6 3.22 -0.82 2.07; H7 3.55 0.12 2.50; C8 1.78 -1.26 2.23; H9 1.45 -1.03 3.26; C10 1.85 -2.76 2.07; H11 1.06 -3.39 2.49; Cl12 -0.71 0.51 3.77; Al(s) -2.03 1.44 -0.01; Al(s) 1.46 -1.03 -0.05; Rh(s) -1.15 -1.00 -0.17; Rh(s) 0.56 1.42 -0.17; Rh(s) 2.35 -3.45 -0.04; Rh(s) 4.04 -1.06 -0.04"}, "doubts": ["Some of these results are doubtful; see the notes after them."], "notes_on_the_results": {"doubts": ["It has a ring that lies on the slab, and holds its Al by only one carbon, so it's well on the way to splitting.", "In DFT 1 of its 5 starts didn't stay whole, and the lowest of those became AlCl* + (Cp)*, so this minimum may be a high and short-lived one, whose energy is no guide to how strongly the face binds it."]}, "run_times": ["a search for a fragment's poses with the learned potential PET-MAD (76 atoms): 474 s on 16 vCPUs (AMD EPYC).", "relaxations with a learned potential, and not DFT (76 atoms): 26 s on one shared H100.", "rev-vdW-DF2 relaxation of a slab, 6 runs (64 to 76 atoms): 21 to 677 s each on 16 vCPUs (AMD EPYC, Intel Xeon).", "rev-vdW-DF2 single point on a slab, with a search for lower electronic states, 3 runs (64 to 76 atoms): 12 to 221 s each on 16 vCPUs (AMD EPYC).", "r²SCAN+rVV10 single point on a slab, with a search for lower electronic states, 2 runs (64 to 76 atoms): 72 to 80 s each on 16 vCPUs (AMD EPYC).", "optB88-vdW single point on a slab, with a search for lower electronic states, 2 runs (64 to 76 atoms): 21 to 99 s each on 16 vCPUs (AMD EPYC, Intel Xeon).", "RPBE single point on a slab, with a search for lower electronic states, 2 runs (64 to 76 atoms): 18 to 83 s each on 16 vCPUs (AMD EPYC, Intel Xeon).", "rev-vdW-DF2 force constants of an adsorbate by finite differences in the DFT code, 2 runs (76 atoms): 398 to 1,270 s each on 16 vCPUs (AMD EPYC, Intel Xeon)."]}